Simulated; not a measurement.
{"step": "BH3* → BH2* + H*", "covered_by": "F*, 8 in the cell, or 7.8 a nm²", "face": "Ir(111)", "about": "Part of a network of reactions for the thermal atomic layer deposition of Ir on itself. The slab was cut from the crystal at rev-vdW-DF2's lattice (a = 3.859 Å), and is 11.1 Å thick, with its lowest 67% of atoms held. In rev-vdW-DF2's tests of this slab with Cl, CO and an adatom, a finer k-mesh than the energies' moved an energy of adsorption by up to 0.02 eV (1.0%), a wider cell (where the site was the same) by 0.05 eV (2.3%), and more held layers by 0.06 eV (2.9%), where the percentages are of those energies' mean size.", "method": "Plane-wave PAW DFT in our DFT code. rev-vdW-DF2 made the structures and vibrations, from starts that learned potentials proposed, and r²SCAN+rVV10, optB88-vdW and RPBE are single points on those structures. optB88-vdW is close kin to rev-vdW-DF2, so their agreement shows little. RPBE has no dispersion, so it binds large fragments too weakly, to the slab and to each other. A star marks what is adsorbed. Energies are electronic, with no zero-point energy unless they say so. PET-MAD ran with D3 dispersion. The slab is Ir96, with its lowest 64 atoms held, in a cell of 1.03 nm² by 27.5 Å, with a dipole correction. Its k-mesh is 2×2 shifted for structures and 3×3 shifted for energies, which are extrapolated from a Gaussian smearing of 0.2 eV. Each energy had a search for lower electronic states. rev-vdW-DF2's also tested for a magnet, and the other methods have spin only where it found one. In a bond or a structure the slab's atoms are marked (s) and the layer's (l), and z is from the slab's highest atom under the layer alone. Atoms count as bonded within 1.22 times the sum of their covalent radii plus 0.1 Å, and hollows of different stacking aren't told apart. Wavenumbers are with the slab held still, so by the reduced mass the stretch of a bond to one of its atoms is too low, by up to about half where that atom is much the lighter. The layer is held still too, so the stretch of a heavy atom's bond to one of its light atoms can be several times too low. The layer's copies are spectators, and whatever the equation names is added to them. Every structure has that same count, which stay whole on the slab but are arranged anew, and its energy is taken against the layer alone, as its own search arranged it, which needn't be the lowest way. What is added can squeeze the spectators into the rest of a small cell, which can cost more than on a wide face at this coverage. Only a metal atom that is added, bare or in a complex, may bond to spectators, and not if one of its ligands is their like. Any other bond to one counts as another species, and so as another step. Whether such a layer would form, or last at a process's temperature, isn't tested here. Each reactant and product is at its lowest found, in a cell of its own with the whole layer.", "the_layer_alone_in_rev-vdW-DF2": {"copies_by_their_bonds": {"F to 1 Ir": 8}}, "search": "The learned potential PET-MAD began 18 scans and 40 guesses with the bonds half made, tried tops in 80 further arrangements of the spectators, and refined the lowest. DFT tried 4 of its lowest paths, and a lower one may exist. Moves between sites, of the spectators too, are taken to be faster than the step.", "known_errors": ["Against 15 barriers of small molecules on Ru, Rh, Ir and NiAl, derived from measurements (three are those of functionals that match molecular beams, one of them RPBE), the mean absolute error was 0.41 eV (46% of the mean size) in rev-vdW-DF2, 0.50 (55%) in r²SCAN+rVV10, 0.35 (39%) in optB88-vdW and 0.16 (18%) in RPBE. On average rev-vdW-DF2 put the 7 from the gas 0.56 eV (77%) too low, the 5 splittings on the surface 0.29 eV (31%) too low and the 3 recombinations 0.28 eV (22%) too high. In rev-vdW-DF2, 29 differences between them of over 0.2 eV (0.87 on average) were 58% off, and 86% had the right sign. So rev-vdW-DF2 missed our pass mark (0.2 eV and 25%, with differences under 50% off and 85% right in sign). RPBE met it. Trends between faces are barely tested. No measured case had a halogen, a precursor or a large ligand, or was on Mo or a silicide.", "That check is of clean faces. Among spectators only two values were checked, water's binding among O on Ru and CO's barrier to burning among O on Rh (with 0.44 of a layer, against the measured 0.5), and the mean absolute error was 0.18 eV (20% of the mean size) in rev-vdW-DF2, 0.33 (37%) in r²SCAN+rVV10, 0.18 (21%) in optB88-vdW and 0.27 (30%) in RPBE. These are too few for a pass.", "A lower arrangement may exist. A fragment that is no step's reactant has seldom had such a start.", "Of 161 random states and tops on covered faces, a search twice as long from another seed found one lower by over 0.1 eV for 29 (18%), by 1.12 eV at most, and only a higher one for 25. It found one for 1 of the 2 that had none.", "In 14 random cases with no spin in the narrower cells, VASP's r²SCAN+rVV10 gave the saddles' heights over their two ends within 0.008 eV of this program's on average (1.0% of their mean size), and 0.04 eV at worst."], "outcome": "In DFT a rough band between a minimum of the reactants and one of the products showed no saddle above both, so the top is the highest minimum on it.", "top_above_the_reactants_eV": {"covered": {"rev-vdW-DF2": 0.32, "r²SCAN+rVV10": 0.31, "optB88-vdW": 0.34, "RPBE": 0.28, "range": "0.06 eV, 19% of their mean size (0.03 eV without RPBE)"}, "clean": {"rev-vdW-DF2": 0.01, "r²SCAN+rVV10": 0.02, "optB88-vdW": 0.0, "RPBE": 0.0}}, "top_above_the_free_molecule_eV": {"covered": {"rev-vdW-DF2": -2.6, "r²SCAN+rVV10": -3.04, "optB88-vdW": -2.31, "RPBE": -1.91, "range": "1.13 eV, 46% of their mean size (0.73 eV without RPBE)", "signs": "agree"}, "clean": {"rev-vdW-DF2": -2.77, "r²SCAN+rVV10": -3.19, "optB88-vdW": -2.49, "RPBE": -2.15}}, "top_above_the_products_eV": {"covered": {"rev-vdW-DF2": 0.14, "r²SCAN+rVV10": 0.13, "optB88-vdW": 0.17, "RPBE": 0.08, "range": "0.09 eV, 69% of their mean size (0.04 eV without RPBE)"}, "clean": {"rev-vdW-DF2": 0.01, "r²SCAN+rVV10": 0.05, "optB88-vdW": 0.01, "RPBE": -0.03}}, "reaction_energy_eV": {"covered": {"rev-vdW-DF2": 0.18, "r²SCAN+rVV10": 0.18, "optB88-vdW": 0.17, "RPBE": 0.2, "range": "0.03 eV, 16% of their mean size (0.01 eV without RPBE)", "signs": "agree"}, "clean": {"rev-vdW-DF2": 0.0, "r²SCAN+rVV10": -0.03, "optB88-vdW": 0.0, "RPBE": 0.03}}, "rise_of_the_top_from_the_clean_face_eV": {"rev-vdW-DF2": 0.17, "r²SCAN+rVV10": 0.15, "optB88-vdW": 0.18, "RPBE": 0.24, "range": "0.09 eV, 49% of their mean size (0.03 eV without RPBE)", "signs": "agree"}, "rates": {"about": "By transition-state theory, at kT/h over the highest in free energy of the top and the two sides, with no tunnelling, diffusion or count of equivalent paths. Where two fragments meet, a constant is per site, and is to be multiplied by both coverages. The adsorbate's atoms vibrate harmonically on a rigid slab, with imaginary modes and those under 50 cm⁻¹ raised to that, which understates the entropy of what is loosely bound. They leave out the layer's own vibrations and the entropy of its arrangements.", "°C": [200, 300, 400], "forward": {"rev-vdW-DF2_zero_point_change_to_the_top_eV": -0.09, "rev-vdW-DF2_prefactor_over_the_top_at_300_°C_per_s": "2.5e+13", "log10_rate_constant_per_s": {"rev-vdW-DF2": [10.8, 11.4, 11.8], "r²SCAN+rVV10": [10.9, 11.5, 11.9], "optB88-vdW": [10.6, 11.2, 11.6], "RPBE": [11.3, 11.7, 12.1], "range": [0.7, 0.5, 0.5], "range_without_RPBE": [0.3, 0.3, 0.3]}}, "backward": {"rev-vdW-DF2_zero_point_change_to_the_top_eV": -0.06, "rev-vdW-DF2_prefactor_over_the_top_at_300_°C_per_s": "1.5e+13", "log10_rate_constant_per_s": {"rev-vdW-DF2": [12.2, 12.5, 12.6], "r²SCAN+rVV10": [12.3, 12.5, 12.7], "optB88-vdW": [11.8, 12.1, 12.4], "RPBE": [12.9, 13.0, 13.1], "range": [1.1, 0.9, 0.7], "range_without_RPBE": [0.5, 0.4, 0.3]}}, "from_the_gas": {"about": "Of an ideal gas that is trapped at every collision, and then either leaves or takes this step, on 15 sites a nm². It assumes a free way to where the path begins, which may be a ready hole in the layer, so the real chance may be orders of magnitude lower.", "collisions_per_site_and_s_at_10_Pa": [22000.0, 20000.0, 18000.0], "log10_chance_per_collision_if_the_way_in_is_free": {"rev-vdW-DF2": [0.0, 0.0, 0.0], "r²SCAN+rVV10": [0.0, 0.0, 0.0], "optB88-vdW": [0.0, 0.0, 0.0], "RPBE": [0.0, 0.0, 0.0], "range": [0.0, 0.0, 0.0], "range_without_RPBE": [0.0, 0.0, 0.0]}}}, "in_rev-vdW-DF2": {"apart": {"BH3*": "B to 3 Ir; H to 1 Ir (×3)", "BH2*": "B to 3 Ir; H to 1 Ir (×2)", "H*": "H to 1 Ir"}, "along_the_path": {"before": {"eV_against_the_top_on_the_structures_mesh": -0.29, "parting_B1–H2_Å": 1.34, "bonded": "B to 3 Ir; H to 1 Ir (×3)"}, "top": {"eV_against_the_top_on_the_structures_mesh": 0.0, "parting_B1–H2_Å": 3.05, "bonded": "B to 3 Ir; H to 1 Ir (×3)"}, "after": {"eV_against_the_top_on_the_structures_mesh": 0.0, "parting_B1–H2_Å": 3.05, "bonded": "B to 3 Ir; H to 1 Ir (×3)"}}, "at_the_top": {"bonds_to_the_slab_Å": {"B1–Ir(s)": [2.07, 2.08, 2.08], "H2–Ir(s)": [1.78], "H3–Ir(s)": [1.82], "H4–Ir(s)": [1.82]}, "own_bonds_Å": {"B1–H3": 1.35, "B1–H4": 1.35}, "bader_charge_e": 0.24, "bader_charges_e": {"B1": 0.83, "H2": -0.09, "H3": -0.25, "H4": -0.25}, "work_function_eV": {"the_layer_alone": 7.64, "with_it": 7.48}, "wavenumbers_cm-1": "287 424 435 442 547 583 660 671 1050 1339 1762 1798", "to_the_nearest_spectators_Å": ["H4–F(l) 2.97", "H3–F(l) 2.97", "H3–F(l) 3.10"], "structure_Å": "B1 0.00 0.00 1.31; H2 2.64 -1.52 1.10; H3 0.05 1.26 1.78; H4 -1.07 -0.67 1.78; Ir(s) 1.40 -0.81 0.03; Ir(s) 0.00 1.61 0.00; Ir(s) -1.39 -0.81 0.00; F(l) -2.68 -3.17 1.90; F(l) 1.40 3.91 1.90; F(l) -1.45 3.97 1.91"}}, "notes": ["On the clean face, the saddle's mode hardly changes the reacting B–H distance, so it's mainly another motion, such as a turn, a slide or an approach to the slab."], "doubts": ["The barrier to getting through the layer from the gas has no estimate here, and may be what limits this step."], "run_times": ["a search for a fragment's layers with the learned potential PET-MAD (118 atoms): 2,085 s on 16 vCPUs (AMD EPYC).", "anneals by molecular dynamics, and relaxations with a learned potential, and not DFT (104 atoms): 139 s on one shared H100.", "relaxations with a learned potential, and not DFT (104 atoms): 1 s on one shared H100.", "rev-vdW-DF2 relaxation of a slab in our DFT code, 4 runs (104 atoms): 63 to 92 s each on 16 vCPUs (AMD EPYC).", "rev-vdW-DF2 single point on a slab in our DFT code, with a search for lower electronic states, 3 runs (104 to 108 atoms): 214 to 968 s each on 16 vCPUs (AMD EPYC, Intel Xeon).", "a search for a fragment's poses with the learned potential PET-MAD (100 atoms): 188 s on 16 vCPUs (AMD EPYC).", "a search for a step's saddles with the learned potential PET-MAD, 2 runs (100 to 108 atoms): 1,175 to 1,357 s each on 16 vCPUs (AMD EPYC).", "a search for a fragment's poses among spectators with the learned potential PET-MAD (108 atoms): 260 s on 16 vCPUs (AMD EPYC).", "rev-vdW-DF2 search for a saddle and its ends in our DFT code, with the learned potential PET-MAD choosing the steps (108 atoms): 2,230 s on 16 vCPUs (AMD EPYC).", "r²SCAN+rVV10 single point on a slab in our DFT code, with a search for lower electronic states, 2 runs (104 to 108 atoms): 203 to 338 s each on 16 vCPUs (AMD EPYC).", "optB88-vdW single point on a slab in our DFT code, with a search for lower electronic states, 2 runs (104 to 108 atoms): 79 to 80 s each on 16 vCPUs (AMD EPYC).", "RPBE single point on a slab in our DFT code, with a search for lower electronic states, 2 runs (104 to 108 atoms): 52 to 90 s each on 16 vCPUs (AMD EPYC).", "rev-vdW-DF2 force constants of an adsorbate by finite differences in our DFT code (108 atoms): 1,203 s on 16 vCPUs (Intel Xeon)."]}